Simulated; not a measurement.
{"formula": "Cs2CuMnBr6", "space_group": "P4/nmm", "property": "band gap", "method": {"name": "HSE06, without phonons or spin–orbit coupling", "program": "dft", "known_error": "In our tests on 44 magnetic insulators of 3d metals, HSE06 missed the measured gap, mostly an edge of absorption, by 0.7 eV on average, and was usually too wide."}, "notes": ["Whether the gap is direct is left open, since the calculated cell is nearly 2 copies of a smaller one, whose bands it folds together.", "HSE06 can hold up moments and open a false gap in a compound that is really a metal, as many with one d electron or a mixed valence are.", "The remaining notes are on the crystal's structure and ground state.", "r²SCAN binds monovalent Cu in halides too weakly against divalent Cu and the metal, by 0.3 to 0.5 eV for each Cu atom in our tests against measurement. So it makes the real CuCl, CuBr and CuI unstable, and halides with less Cu too stable.", "r²SCAN+U+rVV10 can choose the wrong magnetic order, or give one to a crystal that really has none."], "caution": "The crystal's structure or ground state is in some doubt; see the notes after the results.", "structure": {"origin_choice": 2, "cell": {"a": 7.369, "c": 11.035}, "sites": [["Cs", "2a", 0.75, 0.25, 0], ["Cs", "2b", 0.75, 0.25, 0.5], ["Cu", "2c", 0.25, 0.25, 0.2487], ["Mn", "2c", 0.25, 0.25, 0.7503], ["Br", "2c", 0.25, 0.25, 0.5213], ["Br", "2c", 0.25, 0.25, 0.9793], ["Br", "8j", 0.013, 0.013, 0.2499]], "relaxed_in": "r²SCAN+U+rVV10 (U = 1.7 eV on Mn)", "starting_structure": "a calculated one from the Alexandria database"}, "values": {"band_gap_eV": 1.16, "gap_type": null, "least_direct_gap_eV": null, "sizes_of_the_largest_moments_within_atomic_spheres_μB": {"Mn": 4.4, "Cu": 0.48}}, "ground_state": {"method": "r²SCAN+U+rVV10", "program": "dft", "energy_above_hull_meV_per_atom": 21, "band_gap_eV": 0.3, "magnetic_order": "ferrimagnetic"}, "notes_on_the_results": {"notes": ["The remaining notes are on the crystal's structure and ground state.", "The crystal's structure is within 0.1 Å of space group I4/mmm.", "The crystal's relaxation began in space group I4/mmm with 10 atoms in the primitive cell, and didn't keep that symmetry.", "The gap depends on the magnetic order: on the k-points of the final runs in r²SCAN+U+rVV10, an order with opposed spins at +9.1 meV per Mn has a gap about 0.5 eV wider than the given order's."]}, "run_times": {"this_property": ["HSE06 single point with band energies, 3 runs (20 atoms, 16 k-points, spin-polarised): from 61 s (bands at 4 k-points) to 2.0 min (bands at 17 k-points) on 32 vCPUs (Intel Xeon), summing to 4.5 min."]}}